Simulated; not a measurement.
{"material": "amorphous In₇₅Sn₂₅ oxide", "nominal_atomic_percent": {"In": 28.57, "O": 61.9, "Sn": 9.52}, "how_its_cells_were_made": "The learned potential PET-MAD-S 1.6 cooled 6 melts of about 98 atoms (starting temperature 3400 to 4000 K) at 75 to 260 K/ps, with its pressure corrected to DFT's, to 45% of their starting temperature, and then to 300 K in a few ps. VASP, in r²SCAN+rVV10 without spin, then relaxed each glass's atoms and volume at 0 K. Springs kept the hot anions from pairing. So fast a quench leaves more disorder than a real glass has, and the composition may really crystallise or unmix.", "cell": "Number 6 of 6. One cell's values scatter about the glass's.", "atoms_in_the_cell": {"In": 28, "O": 60, "Sn": 9}, "structure": {"method": "A learned potential's quench, last relaxed in r²SCAN+rVV10 by our DFT code.", "cubic_cell_side_angstrom": 10.783, "positions_angstrom": {"In": [[5.52, 8.2, 2.61], [2.01, 10.52, 8.2], [10.02, 5.31, 10.11], [10.51, 7.57, 2.88], [7.52, 3.29, 5.7], [3.85, 8.99, 10.25], [0.57, 1.36, 0.31], [9.86, 7.92, 7.55], [9.81, 2.47, 8.2], [4.82, 4.77, 3.78], [6.25, 1.81, 3.45], [2.49, 9.76, 2.54], [2.13, 6.8, 8.43], [5.63, 0.49, 0.57], [10.06, 1.95, 4.01], [2.15, 3.27, 8.77], [2.49, 7.18, 4.93], [0.13, 4.77, 6.24], [7.7, 7.52, 4.87], [7.79, 3.03, 0.14], [7.53, 5.47, 2.29], [8.51, 10.34, 2.17], [2.47, 2.06, 5.08], [5.08, 5.59, 10.65], [2.45, 6.43, 1.63], [7.58, 0.08, 6.13], [5.27, 7.98, 7.62], [8.48, 0.16, 9.66]], "O": [[0.98, 1.47, 8.82], [2.14, 0.78, 1.59], [1.2, 8.32, 1.51], [4.44, 2.98, 5.0], [8.34, 6.49, 9.54], [3.42, 6.92, 10.63], [6.4, 6.99, 1.03], [9.12, 8.96, 9.27], [3.0, 0.12, 4.25], [0.63, 9.38, 7.1], [10.53, 2.41, 2.01], [7.37, 8.92, 3.27], [7.41, 1.36, 1.73], [9.45, 3.25, 6.38], [1.16, 6.62, 6.51], [1.19, 6.05, 3.34], [2.07, 3.54, 6.52], [3.29, 8.53, 8.23], [5.77, 10.12, 7.16], [6.35, 4.28, 0.82], [3.47, 7.78, 3.02], [1.06, 8.68, 4.23], [6.48, 1.81, 6.78], [9.33, 7.86, 1.02], [0.3, 7.17, 9.34], [2.0, 3.25, 3.31], [10.27, 4.05, 4.24], [9.23, 6.05, 6.86], [4.18, 0.29, 9.69], [7.35, 9.9, 0.46], [8.96, 6.47, 3.61], [10.07, 10.58, 3.49], [4.19, 8.33, 5.67], [8.23, 3.98, 8.96], [1.7, 9.69, 10.07], [10.04, 10.49, 0.55], [4.8, 1.87, 1.94], [5.93, 0.02, 4.49], [4.48, 9.65, 1.42], [6.8, 3.84, 3.7], [4.28, 2.88, 8.3], [3.41, 0.67, 6.9], [3.81, 5.62, 5.38], [0.8, 5.37, 0.81], [3.22, 5.11, 8.4], [2.07, 3.0, 0.07], [5.67, 6.04, 8.72], [0.57, 1.13, 5.48], [9.0, 9.12, 5.81], [3.84, 4.75, 1.85], [8.12, 1.52, 4.6], [8.94, 0.58, 7.67], [9.45, 1.98, 10.22], [9.11, 4.59, 1.21], [0.27, 4.28, 8.58], [6.67, 1.4, 9.72], [7.07, 7.4, 6.82], [6.25, 4.66, 6.55], [5.88, 8.62, 9.55], [6.14, 6.46, 3.69]], "Sn": [[0.02, 10.01, 5.3], [7.56, 8.03, 10.51], [5.25, 1.15, 8.19], [0.21, 4.33, 2.43], [3.03, 2.66, 1.73], [4.19, 4.23, 6.77], [0.02, 8.74, 10.66], [4.38, 10.28, 5.56], [7.47, 5.59, 7.93]]}}, "density": {"method": "The volume that VASP's r²SCAN+rVV10 gave after the learned potential's quench.", "known_error": "It was 4% from the measured density (root mean square) in 45 oxide glasses and dense films.", "g_per_cm3": 6.94}, "thermal_conductivity": {"method": "Calculated by the harmonic theory of Allen and Feldman, in r²SCAN+rVV10 without spin, by our plane-wave PAW DFT code. That relaxed the cell's atoms again at its volume, to 0.003 eV/Å, and found its force constants by perturbation theory, at 500 eV and Γ. They were interpolated to 4×4×4 wavevectors, with the long-ranged forces of the Born charges. A mode's diffusivity sums its couplings to the others by the heat flux, and we gave that sum's delta function a Gaussian's standard deviation of 1.1 meV, which is four spacings of the lower half of the modes. The modes have Bose–Einstein statistics, and the structure is frozen at every temperature. Anharmonicity, the long free paths of sound waves, any electrons' heat and a film's interfaces are left out.", "known_error": "It usually reads low, and it failed its check on films. For about 55 bulk oxide glasses at room temperature, it gave a median 0.8 of the measured value, and 0.65 to 1.1 for eight in ten. About a quarter of those were measured as diffusivities, which we multiplied by our own heat capacities. For 19 oxide and nitride films the median was 0.8 too, but that range was 0.5 to 1.6, and it predicted the changes between one laboratory's films no better than assuming none. In–Zn and In–Ga–Zn oxides read 0.45 to 0.75, and no oxide of Hf or Zr could be checked. Other temperatures are nearly unchecked, and the cold values can be much lower still, as Si₃N₄'s was at 100 K.", "at_300_k_w_per_m_k": 0.818, "along_x_y_and_z_at_300_k_w_per_m_k": [0.852, 0.816, 0.785], "by_temperature_w_per_m_k": {"100 K": 0.452, "150 K": 0.6, "200 K": 0.701, "250 K": 0.77, "300 K": 0.818, "400 K": 0.874, "500 K": 0.905, "600 K": 0.923}}, "dielectric_response": {"method": "Perturbation theory in r²SCAN+rVV10 by our DFT code, on a shifted 2×2×2 mesh, with the ions' part from the harmonic modes at Γ. One soft mode can dominate that part in a cell.", "known_error": "These weren't themselves checked against measurements. In 356 oxide cells both constants were a median 2% above those of a method in VASP, whose static constant erred by about 25% against measured oxides. That one was 1.6 to 1.8 times too high for five of nine films with much La or Zr, and only 0.4 to 0.6 of the four highest measured constants, those of Nb₂O₅, SrTa₂O₆, LaLuO₃ and a bismuth borate.", "electronic_dielectric_constant": 4.56, "static_dielectric_constant": 17.7, "mean_born_charges_e": {"In": 3.33, "O": -2.15, "Sn": 3.97}}, "notes_on_the_results": {"remarks": ["1 of the 6 melts showed Bragg peaks at first, and ended amorphous only when cooled again, faster."]}, "run_times": ["r²SCAN+rVV10 relaxation, perturbation theory with a field and Allen–Feldman sums in our DFT code (97 atoms): 588 s on 16 vCPUs (AMD EPYC)."]}